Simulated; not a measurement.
{"formula": "As2Se3", "space_group": "C2/m", "property": "a dopant's or impurity's charge states, levels and formation energy", "of": {"defect": "interstitial W"}, "series": ["Guests between the atoms in As2Se3 (C2/m)", "W between the atoms in different crystals"], "results": {"r²SCAN+rVV10": {"method": {"name": "r²SCAN+rVV10 supercell at one k-point, searched from several starting structures in PBEsol, with more supplied afterwards, corrected for its size, and set against HSE06's band edges, with the energies of the states that are stable or nearly so from a larger supercell of 100 atoms at four k-points", "program": "VASP 6.6.1 for the supercells and the alignment of the band edges, and our DFT code for the host's permittivities, gap in HSE06 and competing phases, with our own scripts for the search, the relaxations and the size correction", "known_error": "As it's run here, against 10 measured levels of interstitials (all in Si or Ge), this method was 0.08 eV off on average, or 7% of the gap (18% at worst), where guessing mid-gap is 27% off. Any that it didn't find in the gap (2) count as at its edge. That passed our mark. As it's run here, against 33 measured levels of 4d and 5d metals on a site (21 in Si or Ge), this method was 0.18 eV off on average, or 14% of the gap (35% at worst), and mostly too high, where guessing mid-gap is 26% off. Any that it didn't find in the gap (5) count as at its edge. That passed our mark. For impurities of all sorts it missed our pass mark in Ge, since it lacked over a fifth of the levels and it often mistook the change from one guest to another: 29 levels were 24% of the gap off on average, and mostly too high. The tests of the method as it's run here weren't blind: the calculation, and our rules for which values count, were refined after results on those cases had been seen, though nothing was fitted to them. Formation energies were checked only for 8 interstitial 3d metals in Si, and were 0.43 eV (16%) from measured ones on average, and mostly too low.", "formation_energies": "They are VASP's, all lowered by 0.03 eV, which is our DFT code's difference from it on single points at a charge of +2, each with its own elements. That is because VASP's PAW files here are lighter."}, "values": {"host_band_gap_in_HSE06_eV": 1.06, "stable_charges": [5, 4, 2, 0, -2, -3, -4, -5], "further_charges_may_be_stable": true, "transition_levels": [{"charges": "+5/+4", "above_valence_band_eV": 0.03, "below_conduction_band_eV": 1.03}, {"charges": "+4/+2", "above_valence_band_eV": 0.51, "below_conduction_band_eV": 0.55}, {"charges": "+2/0", "above_valence_band_eV": 0.58}, {"charges": "0/-2", "above_valence_band_eV": 0.72}, {"charges": "-2/-3", "above_valence_band_eV": 0.88, "below_conduction_band_eV": 0.18}, {"charges": "-3/-4", "above_valence_band_eV": 0.98, "below_conduction_band_eV": 0.08}, {"charges": "-4/-5", "above_valence_band_eV": 1.0, "below_conduction_band_eV": 0.06}], "formation_energy_with_fermi_level_at_valence_band_top_eV": {"+6": 1.06, "+5": 1.0, "+4": 1.03, "+3": 2.02, "+2": 2.05, "+1": 2.63, "0": 3.22, "-1": 4.11, "-2": 4.66, "-3": 5.54, "-4": 6.53, "-5": 7.53}, "formation_energy_with_fermi_level_in_mid_gap_eV": 3.11, "growth_for_these_energies": {"favours_the_defect": "most", "chemical_potentials_from_elements_at_0_K_eV": {"W": -1.43}, "in_equilibrium_with": ["elemental As", "solid WSe₂ from the Materials Project"]}, "unpaired_electrons": {"+5": 1, "+4": 0, "+2": 0, "0": 0, "-2": 0, "-3": 1, "-4": 0, "-5": 1}}, "bader_charges": {"method": "Bader's partition of r²SCAN+rVV10's density in our DFT code, on VASP's structures and spins, in units of e. They are usually much smaller than formal charges.", "by_the_cell's_charge": {"+5": {"guest": 1.4, "nearest_neighbours": [{"element": "As", "count": 2, "mean_charge": 0.49, "in_the_perfect_crystal": 0.66}, {"element": "Se", "count": 4, "mean_charge": -0.4, "in_the_perfect_crystal": -0.39}]}, "+4": {"guest": 1.32, "nearest_neighbours": [{"element": "As", "count": 2, "mean_charge": 0.49, "in_the_perfect_crystal": 0.66}, {"element": "Se", "count": 4, "in_the_perfect_crystal": -0.39}]}, "+2": {"guest": 1.19, "nearest_neighbours": [{"element": "As", "count": 3, "in_the_perfect_crystal": 0.58}, {"element": "Se", "count": 4}]}, "0": {"guest": 1.08, "nearest_neighbours": [{"element": "As", "count": 3, "mean_charge": 0.25, "in_the_perfect_crystal": 0.58}, {"element": "Se", "count": 4, "mean_charge": -0.45}]}, "−2": {"guest": 1.25, "nearest_neighbours": [{"element": "As", "count": 2, "mean_charge": 0.13, "in_the_perfect_crystal": 0.54}, {"element": "Se", "count": 5, "mean_charge": -0.5, "in_the_perfect_crystal": -0.4}]}, "−3": {"guest": 1.19, "nearest_neighbours": [{"element": "As", "count": 2, "mean_charge": 0.09, "in_the_perfect_crystal": 0.54}, {"element": "Se", "count": 5, "mean_charge": -0.53, "in_the_perfect_crystal": -0.4}]}, "−4": {"guest": 1.24, "nearest_neighbours": [{"element": "As", "count": 2, "mean_charge": 0.09, "in_the_perfect_crystal": 0.54}, {"element": "Se", "count": 5, "mean_charge": -0.55, "in_the_perfect_crystal": -0.4}]}, "−5": {"guest": 1.17, "nearest_neighbours": [{"element": "As", "count": 2, "mean_charge": 0.06, "in_the_perfect_crystal": 0.54}, {"element": "Se", "count": 5, "mean_charge": -0.58, "in_the_perfect_crystal": -0.4}]}}}, "second_code": {"method": "Our DFT code repeated the stable states in r²SCAN+rVV10 as single points on VASP's structures and spins, with its own PAW files and its own energies of the elements. It then searched each for a lower electronic state, with the spin free and the atoms held. The structures, the band edges, any change in a larger supercell and any hydrogen-like estimate are taken from the first calculation, so those aren't checked.", "levels_above_valence_band": {"(+5/+4)": {"VASP_eV": 0.03, "dft_eV": 0.04, "difference_as_percent_of_the_gap": 1.1}, "(+4/+2)": {"VASP_eV": 0.51, "dft_eV": 0.53, "difference_as_percent_of_the_gap": 2.0}, "(+2/0)": {"VASP_eV": 0.58, "dft_eV": 0.58, "difference_as_percent_of_the_gap": -0.1}, "(0/−2)": {"VASP_eV": 0.72, "dft_eV": 0.72, "difference_as_percent_of_the_gap": -0.7}, "(−2/−3)": {"VASP_eV": 0.88, "dft_eV": 0.88, "difference_as_percent_of_the_gap": -0.3}, "(−3/−4)": {"VASP_eV": 0.98, "dft_eV": 0.98, "difference_as_percent_of_the_gap": 0.2}, "(−4/−5)": {"VASP_eV": 1.0, "dft_eV": 1.0, "difference_as_percent_of_the_gap": -0.3}}, "formation_energy_from_the_elements_in_mid_gap": {"VASP_eV": 1.71, "dft_eV": 1.68, "difference_as_percent": -1.8}, "search_by_charge": {"+5": "It found no state more than 0.05 eV lower.", "+4": "It found no state more than 0.05 eV lower.", "+2": "It found no state more than 0.05 eV lower.", "0": "It found no state more than 0.05 eV lower.", "−2": "It found no state more than 0.05 eV lower.", "−3": "It found no state more than 0.05 eV lower.", "−4": "It found no state more than 0.05 eV lower.", "−5": "It found no state more than 0.05 eV lower."}}, "g0w0": {"method": "Our DFT code ran G₀W₀ from r²SCAN, without spin–orbit coupling, on the host's own cell, with a k-mesh of 7×4×3, and on the defect's closed shells, with the supercell's 50 sites and one k-point. A closed shell's quasiparticle gives the level with the atoms held, and our own code corrects that for the cell's size, taking its charge as a point. VASP's energy of the relaxation that follows is added where an electron leaves, and subtracted where one arrives. A level that takes several electrons at once is the mean of its steps. These levels weren't converged in the cell's size or checked against measurements, and a d or f level can depend strongly on the functional from which G₀W₀ starts.", "host's_gap_eV": 1.04, "levels": {"(+5/+4)": {"r²SCAN+rVV10's_level_as_percent_of_HSE06's_gap": 3, "G₀W₀'s_level_above_its_valence_band_eV": -0.04, "as_percent_of_its_gap": -4, "steps": [{"from_charge": 4, "to_charge": 5, "G₀W₀'s_level_with_the_atoms_held_eV": -0.11, "r²SCAN+rVV10's_relaxation_energy_eV": 0.12, "change_in_a_larger_supercell_eV": -0.05}]}, "(+2/0)": {"r²SCAN+rVV10's_level_as_percent_of_HSE06's_gap": 55, "G₀W₀'s_level_above_its_valence_band_eV": 0.58, "as_percent_of_its_gap": 55, "steps": [{"from_charge": 2, "to_charge": 1, "G₀W₀'s_level_with_the_atoms_held_eV": 0.93, "r²SCAN+rVV10's_relaxation_energy_eV": 0.32, "change_in_a_larger_supercell_eV": 0.01}, {"from_charge": 0, "to_charge": 1, "G₀W₀'s_level_with_the_atoms_held_eV": 0.28, "r²SCAN+rVV10's_relaxation_energy_eV": 0.18, "change_in_a_larger_supercell_eV": 0.08}]}, "(−2/−3)": {"r²SCAN+rVV10's_level_as_percent_of_HSE06's_gap": 83, "G₀W₀'s_level_above_its_valence_band_eV": 0.94, "as_percent_of_its_gap": 91, "steps": [{"from_charge": -2, "to_charge": -3, "G₀W₀'s_level_with_the_atoms_held_eV": 1.08, "r²SCAN+rVV10's_relaxation_energy_eV": 0.22, "change_in_a_larger_supercell_eV": 0.08}]}, "(−3/−4)": {"r²SCAN+rVV10's_level_as_percent_of_HSE06's_gap": 92, "G₀W₀'s_level_above_its_valence_band_eV": 0.98, "as_percent_of_its_gap": 94, "steps": [{"from_charge": -4, "to_charge": -3, "G₀W₀'s_level_with_the_atoms_held_eV": 0.5, "r²SCAN+rVV10's_relaxation_energy_eV": 0.38, "change_in_a_larger_supercell_eV": 0.09}]}, "(−4/−5)": {"r²SCAN+rVV10's_level_as_percent_of_HSE06's_gap": 94, "G₀W₀'s_level_above_its_valence_band_eV": 1.11, "as_percent_of_its_gap": 106, "steps": [{"from_charge": -4, "to_charge": -5, "G₀W₀'s_level_with_the_atoms_held_eV": 1.31, "r²SCAN+rVV10's_relaxation_energy_eV": 0.33, "change_in_a_larger_supercell_eV": 0.13}]}}}}, "HSE06": {"method": {"name": "HSE06 supercell at one k-point, with the atoms relaxed from where r²SCAN+rVV10 left them after a search in PBEsol, and also from where the other hybrid did, and from the structures that were supplied afterwards, and corrected for its size, with r²SCAN+rVV10's changes of energy in a larger supercell of 100 atoms at four k-points", "program": "Our DFT code, after the semilocal runs in VASP 6.6.1, with our own scripts for the search, the relaxations and the size correction", "known_error": "As it's run here, against 9 measured levels of interstitials (all in Si or Ge), this method was 0.13 eV off on average, or 12% of the gap (28% at worst), where guessing mid-gap is 26% off. Any that it didn't find in the gap (2) count as at its edge. That missed our pass mark, since it lacked over a fifth of the levels. It gave no value for 1 more. As it's run here, against 33 measured levels of 4d and 5d metals on a site (21 in Si or Ge), this method was 0.12 eV off on average, or 10% of the gap (32% at worst), and mostly too high, where guessing mid-gap is 26% off. Any that it didn't find in the gap (6) count as at its edge. That passed our mark. For impurities of all sorts it missed our pass mark in Ge, since it lacked over a fifth of the levels and it often mistook the change from one guest to another: 30 levels were 24% of the gap off on average, and mostly too high. The tests of the method as it's run here weren't blind: the calculation, and our rules for which values count, were refined after results on those cases had been seen, though nothing was fitted to them."}, "values": {"host_band_gap_eV": 1.02, "stable_charges": [5, 4, 2, 0, -2, -3, -4], "further_charges_may_be_stable": true, "transition_levels": [{"charges": "+5/+4", "above_valence_band_eV": 0.04, "below_conduction_band_eV": 0.98}, {"charges": "+4/+2", "above_valence_band_eV": 0.53, "below_conduction_band_eV": 0.5}, {"charges": "+2/0", "above_valence_band_eV": 0.61}, {"charges": "0/-2", "above_valence_band_eV": 0.77, "below_conduction_band_eV": 0.25}, {"charges": "-2/-3", "above_valence_band_eV": 0.87, "below_conduction_band_eV": 0.15}, {"charges": "-3/-4", "above_valence_band_eV": 1.0, "below_conduction_band_eV": 0.02}]}}, "DD-RSH-CAM": {"method": {"name": "DD-RSH-CAM supercell at one k-point, with the atoms relaxed from where r²SCAN+rVV10 left them after a search in PBEsol, and also from where the other hybrid did, and from the structures that were supplied afterwards, and corrected for its size, with r²SCAN+rVV10's changes of energy in a larger supercell of 100 atoms at four k-points", "program": "Our DFT code, after the semilocal runs in VASP 6.6.1, with our own scripts for the search, the relaxations and the size correction", "known_error": "As it's run here, against 9 measured levels of interstitials (all in Si or Ge), this method was 0.23 eV off on average, or 20% of the gap (54% at worst), and mostly too high, where guessing mid-gap is 26% off. Any that it didn't find in the gap (2) count as at its edge. That missed our pass mark, since it lacked over a fifth of the levels. It gave no value for 1 more. As it's run here, against 31 measured levels of 4d and 5d metals on a site (21 in Si or Ge), this method was 0.17 eV off on average, or 13% of the gap (32% at worst), and mostly too high, where guessing mid-gap is 25% off. Any that it didn't find in the gap (6) count as at its edge. That passed our mark. It gave no value for 2 more. For impurities of all sorts it missed our pass mark in Ge, since it lacked over a fifth of the levels and it often mistook the change from one guest to another: 30 levels were 23% of the gap off on average, and mostly too high. The tests of the method as it's run here weren't blind: the calculation, and our rules for which values count, were refined after results on those cases had been seen, though nothing was fitted to them."}, "values": {"host_band_gap_eV": 0.94, "stable_charges": [4, 2, 1, 0, -2, -3], "transition_levels": [{"charges": "+4/+2", "above_valence_band_eV": 0.45}, {"charges": "+2/+1", "above_valence_band_eV": 0.56, "below_conduction_band_eV": 0.38}, {"charges": "+1/0", "above_valence_band_eV": 0.57, "below_conduction_band_eV": 0.36}, {"charges": "0/-2", "above_valence_band_eV": 0.75, "below_conduction_band_eV": 0.19}, {"charges": "-2/-3", "above_valence_band_eV": 0.8, "below_conduction_band_eV": 0.14}], "further_charges_may_be_stable": true}}}, "formation_energy_from_the_elements_in_mid_gap": {"about": "The guest comes from its element at 0 K, and any atom that it replaces returns to its own, so no compound limits their chemical potentials. The Fermi level is in the middle of HSE06's gap, and each method has its own lowest charge there. The elements have r²SCAN's structures and magnetic orders in each method, but for weak moments and moves worth under 0.05 eV, and any change that r²SCAN found in a larger supercell is added in each. Unless it's noted otherwise, the r²SCAN and rev-vdW-DF2 values are VASP's, shifted by our DFT code's difference from it on single points in r²SCAN. The HSE06 value comes from the same code and supercells as its levels, with no dispersion forces. The rev-vdW-DF2 value comes from single points in VASP on r²SCAN's structures and spins, at each charge within 0.5 eV of the lowest in r²SCAN. HSE06's and rev-vdW-DF2's formation energies haven't been checked against measurements. The charge in mid-gap is +2 in r²SCAN+rVV10, +4 in HSE06, +2 in rev-vdW-DF2. HSE06's value rests on elemental W, and a hybrid is poorly suited to a metal with partly filled d bands.", "r²SCAN+rVV10": {"program": "VASP, shifted towards our DFT code", "charge": 2, "energy_eV": 1.68}, "HSE06": {"program": "our DFT code", "charge": 4, "energy_eV": 1.35, "by_charge_with_fermi_level_at_valence_band_top_eV": {"+5": -0.74, "+4": -0.69, "+2": 0.36, "0": 1.58, "−2": 3.12, "−3": 3.99, "−4": 4.99}}, "rev-vdW-DF2": {"program": "VASP, shifted towards our DFT code", "charge": 2, "energy_eV": 1.84}, "agreement": {"on_the_sign": "they agree", "spread_eV": 0.49, "spread_as_percent_of_the_mean_size": 30}}, "explaining_quantities": {"about": "These are for the first supercell, and the charges that came out stable, except those whose energy is only an estimate. Each functional relaxes from the last one's structure, and stops once it's predicted to gain under 8 meV more (16 in r²SCAN, after its first step), so distances may be a few hundredths of an Å off its own minimum, or still the last one's. One k-point can split bonds that should be equal, by as much as 6% for a soft centre in a narrow gap, and so a splitting of that size doesn't show a real distortion. A guest's move off its site may be false too. Orbitals are Kohn–Sham ones at the supercell's one k-point, which misses the band edges, and count from that functional's own valence-band top with no correction for the cell's charge, so they aren't transition levels. The nearest atoms needn't all be bonded.", "host_band_edges_on_r²SCAN+rVV10's_structure_with_the_mean_potentials_aligned": {"r²SCAN+rVV10": {"valence_band_top_eV": 0.0, "conduction_band_bottom_eV": 0.74}, "HSE06": {"valence_band_top_eV": -0.15, "conduction_band_bottom_eV": 0.91}}, "host_static_permittivity_in_r²SCAN_principal_values": [13.2, 77.5, 100.7], "r²SCAN+rVV10": {"moments_and_shares": "within VASP's atomic spheres", "by_charge": {"+5": {"nearest_atoms_Å": {"Se": [2.4, 2.44, 2.47, 2.47], "As": [2.66, 2.66]}, "largest_move_of_a_host_atom_Å": 1.18, "the_cell's_moment_μB": 1, "moment_on_the_guest_μB": 0.57, "highest_filled_orbital": {"eV": -0.14, "percent_on_the_guest": 20}, "lowest_empty_orbital": {"eV": 0.31, "percent_on_the_guest": 42}}, "+4": {"nearest_atoms_Å": {"Se": [2.44, 2.45, 2.46, 2.46], "As": [2.63, 2.63]}, "largest_move_of_a_host_atom_Å": 1.24, "the_cell's_moment_μB": 0, "highest_filled_orbital": {"eV": 0.07, "percent_on_the_guest": 40}, "lowest_empty_orbital": {"eV": 0.96, "percent_on_the_guest": 7}}, "+2": {"nearest_atoms_Å": {"Se": [2.58, 2.62, 2.65], "As": [2.51, 2.59, 2.62]}, "largest_move_of_a_host_atom_Å": 0.92, "the_cell's_moment_μB": 0, "highest_filled_orbital": {"eV": -0.11, "percent_on_the_guest": 20}, "lowest_empty_orbital": {"eV": 0.79, "percent_on_the_guest": 32}}, "0": {"nearest_atoms_Å": {"Se": [2.34, 2.62, 2.64, 2.7], "As": [2.49, 2.53, 2.53]}, "largest_move_of_a_host_atom_Å": 0.81, "the_cell's_moment_μB": 0, "highest_filled_orbital": {"percent_on_the_guest": 30}, "lowest_empty_orbital": {"eV": 0.96, "percent_on_the_guest": 28}}, "-2": {"nearest_atoms_Å": {"Se": [2.43, 2.51, 2.54, 2.62, 2.75], "As": [2.57, 2.61]}, "largest_move_of_a_host_atom_Å": 2.73, "the_cell's_moment_μB": 0, "highest_filled_orbital": {"eV": 0.03, "percent_on_the_guest": 13}, "lowest_empty_orbital": {"eV": 0.73, "percent_on_the_guest": 43}}, "-3": {"nearest_atoms_Å": {"Se": [2.48, 2.54, 2.58, 2.63, 2.66], "As": [2.56, 2.59]}, "largest_move_of_a_host_atom_Å": 2.72, "the_cell's_moment_μB": 1, "moment_on_the_guest_μB": 0.73, "highest_filled_orbital": {"eV": 0.32, "percent_on_the_guest": 42}, "lowest_empty_orbital": {"eV": 0.85, "percent_on_the_guest": 40}}, "-4": {"nearest_atoms_Å": {"Se": [2.42, 2.53, 2.54, 2.62, 2.63], "As": [2.6, 2.63]}, "largest_move_of_a_host_atom_Å": 2.7, "the_cell's_moment_μB": 0, "highest_filled_orbital": {"eV": 0.22}, "lowest_empty_orbital": {"eV": 0.84, "percent_on_the_guest": 45}}, "-5": {"nearest_atoms_Å": {"Se": [2.5, 2.55, 2.61, 2.61, 2.63], "As": [2.56, 2.57]}, "largest_move_of_a_host_atom_Å": 2.72, "the_cell's_moment_μB": 1, "moment_on_the_guest_μB": 0.75, "highest_filled_orbital": {"eV": 0.43, "percent_on_the_guest": 35}, "lowest_empty_orbital": {"eV": 0.86, "percent_on_the_guest": 43}}}}, "HSE06": {"moments_and_shares": "Hirshfeld's and Voronoi's, in our DFT code", "by_charge": {"+5": {"nearest_atoms_Å": {"Se": [2.4, 2.44, 2.48, 2.48], "As": [2.66, 2.66]}, "largest_move_of_a_host_atom_Å": 1.19, "the_cell's_moment_μB": 1, "moment_on_the_guest_μB": 0.61, "highest_filled_orbital": {"eV": -0.19, "percent_on_the_guest": 10}, "lowest_empty_orbital": {"eV": 0.72, "percent_on_the_guest": 30}}, "+4": {"nearest_atoms_Å": {"Se": [2.43, 2.44, 2.46, 2.46], "As": [2.63, 2.63]}, "largest_move_of_a_host_atom_Å": 1.23, "the_cell's_moment_μB": 0, "highest_filled_orbital": {"eV": 0.03, "percent_on_the_guest": 27}, "lowest_empty_orbital": {"eV": 1.32, "percent_on_the_guest": 3}}, "+2": {"nearest_atoms_Å": {"Se": [2.27, 2.59, 2.62, 2.62], "As": [2.52, 2.59, 2.6]}, "largest_move_of_a_host_atom_Å": 0.97, "the_cell's_moment_μB": 0, "highest_filled_orbital": {"eV": -0.2}, "lowest_empty_orbital": {"eV": 1.2, "percent_on_the_guest": 19}}, "0": {"nearest_atoms_Å": {"Se": [2.34, 2.61, 2.63, 2.68], "As": [2.5, 2.53, 2.53]}, "largest_move_of_a_host_atom_Å": 0.78, "the_cell's_moment_μB": 0, "highest_filled_orbital": {"percent_on_the_guest": 21}, "lowest_empty_orbital": {"eV": 1.32, "percent_on_the_guest": 19}}, "-2": {"nearest_atoms_Å": {"Se": [2.4, 2.49, 2.52, 2.58, 2.74], "As": [2.56, 2.61]}, "largest_move_of_a_host_atom_Å": 2.75, "the_cell's_moment_μB": 0, "highest_filled_orbital": {"eV": -0.06, "percent_on_the_guest": 5}, "lowest_empty_orbital": {"eV": 1.13, "percent_on_the_guest": 27}}, "-3": {"nearest_atoms_Å": {"Se": [2.46, 2.54, 2.57, 2.6, 2.66], "As": [2.56, 2.59]}, "largest_move_of_a_host_atom_Å": 2.74, "the_cell's_moment_μB": 1, "moment_on_the_guest_μB": 0.73, "highest_filled_orbital": {"eV": 0.22, "percent_on_the_guest": 24}, "lowest_empty_orbital": {"eV": 1.2, "percent_on_the_guest": 29}}, "-4": {"nearest_atoms_Å": {"Se": [2.37, 2.51, 2.52, 2.59, 2.62], "As": [2.61, 2.64]}, "largest_move_of_a_host_atom_Å": 2.74, "the_cell's_moment_μB": 0, "highest_filled_orbital": {"eV": 0.2, "percent_on_the_guest": 6}, "lowest_empty_orbital": {"eV": 1.27, "percent_on_the_guest": 30}}}}, "DD-RSH-CAM": {"moments_and_shares": "Hirshfeld's and Voronoi's, in our DFT code", "by_charge": {"+4": {"nearest_atoms_Å": {"Se": [2.43, 2.44, 2.47, 2.47], "As": [2.62, 2.63]}, "largest_move_of_a_host_atom_Å": 1.19, "the_cell's_moment_μB": 0, "highest_filled_orbital": {"eV": 0.01, "percent_on_the_guest": 26}, "lowest_empty_orbital": {"eV": 1.23, "percent_on_the_guest": 3}}, "+2": {"nearest_atoms_Å": {"Se": [2.58, 2.62, 2.64], "As": [2.52, 2.59, 2.61]}, "largest_move_of_a_host_atom_Å": 0.96, "the_cell's_moment_μB": 0, "highest_filled_orbital": {"eV": -0.17, "percent_on_the_guest": 10}, "lowest_empty_orbital": {"eV": 1.08, "percent_on_the_guest": 20}}, "+1": {"nearest_atoms_Å": {"Se": [2.34, 2.58, 2.6, 2.67], "As": [2.52, 2.57, 2.58]}, "largest_move_of_a_host_atom_Å": 0.83, "the_cell's_moment_μB": 1, "moment_on_the_guest_μB": 0.55, "highest_filled_orbital": {"eV": 0.1, "percent_on_the_guest": 20}, "lowest_empty_orbital": {"eV": 0.87, "percent_on_the_guest": 20}}, "0": {"nearest_atoms_Å": {"Se": [2.34, 2.6, 2.64, 2.69], "As": [2.5, 2.53, 2.54]}, "largest_move_of_a_host_atom_Å": 0.79, "the_cell's_moment_μB": 0, "highest_filled_orbital": {"eV": 0.22, "percent_on_the_guest": 21}, "lowest_empty_orbital": {"eV": 1.21, "percent_on_the_guest": 18}}, "-2": {"nearest_atoms_Å": {"Se": [2.42, 2.49, 2.53, 2.6, 2.73], "As": [2.56, 2.6]}, "largest_move_of_a_host_atom_Å": 2.74, "the_cell's_moment_μB": 0, "highest_filled_orbital": {"eV": -0.02, "percent_on_the_guest": 7}, "lowest_empty_orbital": {"eV": 1.0, "percent_on_the_guest": 26}}, "-3": {"nearest_atoms_Å": {"Se": [2.48, 2.53, 2.58, 2.62, 2.65], "As": [2.55, 2.61]}, "largest_move_of_a_host_atom_Å": 2.75, "the_cell's_moment_μB": 1, "moment_on_the_guest_μB": 0.79, "highest_filled_orbital": {"eV": 0.18, "percent_on_the_guest": 23}, "lowest_empty_orbital": {"eV": 1.07, "percent_on_the_guest": 26}}}}}, "structure": {"host": {"relaxed_in": "r²SCAN+rVV10", "relaxed_by": "our DFT code", "cell": {"a": 13.681, "b": 3.733, "c": 9.505, "beta": 94.74}, "sites": [["As", "4i", 0.1153, 0, 0.4327], ["As", "4i", 0.2954, 0, 0.8623], ["Se", "4i", 0.131, 0, 0.966], ["Se", "4i", 0.2728, 0, 0.3345], ["Se", "4i", 0.4666, 0, 0.7111]], "starting_structure": "a measured one from the Crystallography Open Database"}, "defect_in_r²SCAN+rVV10": {"supercell_vectors_Å": [[-0.808, 0.0, 9.471], [6.841, -9.333, 0.016], [6.841, 9.333, 0.016]], "the_16_nearest_atoms_from_the_guest_by_charge_Å": {"+5": [["Se", 0.14, 0.0, -2.39], ["Se", 1.91, 0.0, 1.51], ["Se", -1.47, 1.79, 0.87], ["Se", -1.47, -1.78, 0.88], ["As", 1.33, -2.22, -0.63], ["As", 1.34, 2.22, -0.63], ["As", 0.28, 0.0, 3.29], ["Se", -3.22, 0.0, -1.62], ["As", 2.75, 0.0, -2.99], ["Se", 3.56, -1.83, -1.45], ["Se", 3.56, 1.84, -1.46], ["As", -0.45, 3.76, 2.0], ["As", -0.46, -3.76, 2.0], ["Se", 1.86, 3.65, 1.27], ["Se", 1.85, -3.65, 1.27], ["Se", 0.4, -3.8, -2.22]], "+4": [["Se", 0.26, 0.0, -2.43], ["Se", 1.9, 0.0, 1.55], ["Se", -1.46, 1.75, 0.93], ["Se", -1.46, -1.74, 0.93], ["As", 1.35, -2.18, -0.59], ["As", 1.35, 2.18, -0.59], ["As", 0.33, 0.0, 3.37], ["Se", -3.15, 0.0, -1.62], ["As", 2.79, 0.0, -2.99], ["Se", 3.58, -1.82, -1.41], ["Se", 3.58, 1.82, -1.42], ["As", -0.45, 3.76, 2.01], ["As", -0.46, -3.76, 2.01], ["Se", 1.85, -3.64, 1.3], ["Se", 1.86, 3.64, 1.3], ["Se", 0.44, 3.79, -2.18]], "+2": [["Se", -1.38, 1.75, 0.48], ["As", 1.91, 1.41, -0.81], ["Se", -0.44, -2.54, 0.13], ["As", -0.07, -0.43, 2.55], ["As", -1.92, -0.48, -1.72], ["Se", 2.47, -0.67, 0.58], ["Se", 0.29, -0.49, -2.59], ["As", 1.85, -2.73, -0.73], ["As", 0.16, 3.32, 2.21], ["Se", -2.33, -0.53, 3.34], ["Se", 2.55, 3.19, 0.85], ["Se", 0.95, 1.34, 3.9], ["Se", 0.35, 3.21, -2.77], ["As", -1.92, 3.37, -1.88], ["Se", 1.06, -2.25, 3.61], ["Se", -2.9, 1.45, -3.03]], "0": [["Se", 1.54, 1.7, -0.45], ["As", -1.56, 1.65, 1.04], ["As", 0.17, -0.4, -2.49], ["As", 1.88, -0.68, 1.56], ["Se", 0.5, -2.57, -0.14], ["Se", -2.45, -0.76, -0.62], ["Se", -0.27, -0.59, 2.62], ["As", -1.86, -2.76, 0.48], ["As", 2.1, 3.06, 1.63], ["Se", -2.32, 3.25, -0.72], ["As", 0.15, 3.4, -2.24], ["Se", -0.12, 3.17, 2.58], ["Se", 2.47, -0.39, -3.27], ["Se", -0.79, 1.37, -3.92], ["Se", 3.0, 1.18, 2.85], ["Se", -0.87, -2.25, -3.68]], "-2": [["Se", -2.11, 0.06, 1.21], ["Se", 1.02, 1.88, 1.31], ["Se", -0.78, 1.83, -1.58], ["As", 0.33, -2.55, 0.1], ["As", 1.5, -0.32, -2.11], ["Se", 1.35, -1.31, 1.82], ["Se", -1.41, -1.43, -1.88], ["As", 3.39, 0.73, -0.83], ["As", 0.06, 3.66, -0.15], ["As", -1.38, 2.0, 2.81], ["As", -1.12, -1.71, 3.16], ["Se", -1.8, -3.3, 1.22], ["As", -3.73, -1.53, -1.13], ["Se", 2.57, 2.59, -2.2], ["Se", 2.51, -2.36, -2.61], ["As", -3.85, 1.87, -0.85]], "-3": [["Se", -2.07, 0.16, 1.35], ["Se", -0.77, 1.88, -1.53], ["As", 0.35, -2.53, 0.16], ["Se", 1.03, 1.92, 1.39], ["As", 1.66, -0.24, -1.97], ["Se", 1.35, -1.26, 1.88], ["Se", -1.37, -1.37, -1.82], ["As", 0.08, 3.68, -0.06], ["As", 3.53, 0.76, -0.75], ["As", -1.28, 2.04, 2.84], ["As", -1.05, -1.64, 3.23], ["Se", -1.77, -3.26, 1.28], ["As", -3.68, -1.46, -1.05], ["Se", 2.65, 2.61, -2.1], ["Se", 2.6, -2.3, -2.55], ["As", -3.8, 1.95, -0.75]], "-4": [["Se", -2.05, 0.13, 1.28], ["Se", 1.12, 1.85, 1.31], ["Se", -0.68, 1.88, -1.56], ["As", 0.34, -2.58, 0.17], ["Se", 1.26, -1.26, 1.92], ["As", 1.78, -0.3, -1.91], ["Se", -1.19, -1.37, -1.91], ["As", 0.19, 3.69, -0.1], ["As", -1.06, -1.62, 3.18], ["As", -1.17, 2.08, 3.0], ["As", 3.72, 0.69, -0.79], ["Se", -1.76, -3.32, 1.25], ["As", -1.85, 0.2, -3.74], ["As", -3.69, 1.93, -0.75], ["Se", 2.78, 2.52, -2.14], ["As", -3.96, -1.57, -0.85]], "-5": [["Se", -2.08, 0.21, 1.37], ["Se", -0.72, 1.94, -1.5], ["As", 0.29, -2.54, 0.19], ["As", 1.77, -0.23, -1.85], ["Se", 1.09, 1.92, 1.39], ["Se", 1.22, -1.23, 1.95], ["Se", -1.27, -1.34, -1.88], ["As", 0.14, 3.71, -0.01], ["As", -1.11, -1.56, 3.21], ["As", -1.25, 2.06, 2.94], ["As", 3.69, 0.74, -0.71], ["Se", -1.82, -3.24, 1.3], ["As", -1.87, 0.25, -3.7], ["As", -3.71, 2.01, -0.65], ["Se", 2.58, -2.31, -2.49], ["Se", 2.74, 2.57, -2.06]]}}}, "notes": {"on all the methods": ["Charges from +6 to −5 were calculated, in a supercell of 50 atoms whose images lie 9.5 Å apart. There, at one mean-value k-point, away from Γ, VASP relaxed 192 defect structures with PBEsol, and then, with r²SCAN+rVV10, the best at each charge that the defect held. A relaxation stops, often at its first step in the second functional, once it is predicted to gain under 4 meV more in the first or 8 meV in the second (16 after its first step), and that gain is counted. One that runs out of steps may have up to 50 meV left. The size correction (after Kumagai and Oba) uses a static permittivity of 13 to 101 by axis. Of the structures in PBEsol, 96 began from random places, at charges of +6, +5, +4, +2, +1, 0, −1 and −2, and 18 of these came to no usable end. Where PBEsol left other forms near the best there, the lowest few were relaxed in r²SCAN+rVV10 too. Last, eight in PBEsol began from the best structure of a nearby charge. That stage, with its finds carried to nearby charges, lowered the first supercell's own state by 0.27 eV at +6, 0.20 eV at +2, 0.22 eV at +1 and 0.35 eV at 0. Since the first supercell's size can decide between close structures, 14 more of them, at charges of +6, +5, +4, +2, +1, 0 and −2, were relaxed in r²SCAN+rVV10 in a larger one too. No clearly lower state came of that. After all that, four more structures were supplied, since other runs of ours suggested a lower state or a further stable charge. At −2, −3, −4 and −5 there were four that we had reached by relaxations, at this charge or others, from a structure that our searches by DFT had found for another guest in this crystal. Each was relaxed in r²SCAN+rVV10 in the first supercell and, if it was sound there, in the larger one, which decides. That lowered r²SCAN+rVV10's own state by 0.29 eV at −2. At −3, −4 and −5 it gave the only state that the defect holds by itself in r²SCAN+rVV10. This study's search in PBEsol hadn't reached −3, −4 and −5. Each form that we had reached so was also tried in PBEsol at any nearby charge where it seemed promising, and only the best were supplied.", "But for what was supplied, only its likeliest places and some random ones were calculated, so a lower one may have been missed.", "A guest that takes a host atom's site, and leaves that atom between the others, can count as this defect too, but the search often misses such forms. The values aren't compared with those of the two as separate defects, which may cost less.", "At a charge of −2 the larger supercell changed the energy by far more than is usual, so the two cells may have relaxed to different structures, and the energies and levels there are less sure.", "Only the nearest neighbours are listed, so longer bonds may be left out.", "Every value leaves out spin–orbit coupling, which in r²SCAN+rVV10 hardly changes the host's gap. It is strong in the 5d shell of W, so any level or spin that involves that shell is less sure.", "The host was relaxed with its symmetry kept. On a coarser k-mesh that both codes took, VASP's gap with the supercell's PAW files differs from our DFT code's in HSE06 by −0.013 eV (−1.2%), and in DD-RSH-CAM by +0.009 eV (+0.9%).", "DD-RSH-CAM's share of exact exchange comes from the electronic permittivity in r²SCAN, and wasn't made self-consistent. Fitted to the screening in the random-phase approximation on r²SCAN's bands, its inverse range is 1.22 Å⁻¹.", "The search can still miss a lower structure. In 91 settled defects of a random sample, twelve further random starting structures at each charge that they held lowered the least energy at some Fermi level by over 0.1 eV in 11, in r²SCAN's first supercell. The median of those falls was 0.4 eV (17% of the gap), and the largest 1.9 eV. Counting unstable charges too, 27 of 424 states fell by over 0.1 eV. This record's values include no such further random structures.", "At a charge of +6, +2, +1 and 0, the stage with random starts replaced the search's earlier state, for a gain of under 0.5 eV. That earlier state may not have gone on to any larger supercell or hybrid, where it could be the lower. ", "To scale any error here, 0.1 eV is 9.4% of this crystal's gap in HSE06. The tests and other runs of ours that the methods' notes cite mostly used earlier builds of the programs."], "on r²SCAN+rVV10": ["Aligned by the mean electrostatic potential, HSE06's valence-band top lies 0.15 eV below r²SCAN+rVV10's, and its conduction-band bottom 0.17 eV above r²SCAN+rVV10's, whose gap is 0.74 eV with the supercell's settings. Unless it is said below, a deep level stays put while those edges move, so its depth changes by that edge's shift.", "With r²SCAN+rVV10, VASP also relaxed the states that are stable or nearly so in a larger supercell, of 100 atoms whose images lie 13.7 Å apart, and corrected them likewise. That changed their energies by +0.65 eV at +6, +0.61 eV at +5, +0.56 eV at +4, +0.32 eV at +3, +0.30 eV at +2, +0.31 eV at +1, +0.39 eV at 0, +0.08 eV at −1, +0.73 eV at −2, +0.81 eV at −3, +0.90 eV at −4 and +1.03 eV at −5. In that cell they and the perfect crystal were last relaxed with four k-points in place of one, which by itself changed their energies by up to 0.12 eV. The results include those changes, while the structures and the relaxation that follows a capture are the first cell's. Any other charge takes the change of the nearest one that was repeated. Counting from the valence-band top, the first cell alone gave (+5/+4) at 0.08 eV; (+4/−2) unsettled at 0.58 eV; (−2/−3) at 0.80 eV; (−3/−5) at 0.88 eV. A still larger cell might move (+4/+2), (0/−2), (−4/−5) and the formation energy by up to as much again, either way.", "The level (+4/+2) takes more than one electron at once (negative U), and there the charge +3 lies 0.48 eV higher. The level (+2/0) takes more than one electron at once, but there the charge +1 lies 0.00 eV higher, so near that a negative U isn't shown. The level (0/−2) takes more than one electron at once (negative U), and there the charge −1 lies 0.17 eV higher.", "At a charge of +4, it has 4 Se at 2.45 Å and 2 As at 2.63 Å, and one As atom has moved 1.2 Å away from it. At a charge of +5, with one unpaired electron and 61% of the atoms' spin on one W, it has 4 Se at 2.40 to 2.47 Å and 2 As at 2.66 Å, and one As atom has moved 1.2 Å away from it. At a charge of 0, it has 4 Se at 2.34 to 2.70 Å and 3 As at 2.49 to 2.53 Å, and one Se atom has moved 0.8 Å away from it. At a charge of −2, it has 5 Se at 2.43 to 2.75 Å and 2 As at 2.57 to 2.61 Å, and one As atom has moved 2.7 Å away from it.", "At a charge of +6 it or the atoms near it can rearrange, but the best such structure that was found misses being stable by 0.06 eV where it comes nearest: it has 4 Se at 2.33 to 2.48 Å and 2 As at 2.65 to 2.69 Å, and one As atom has moved 1.2 Å away from it.", "From its element at 0 K, whatever else that would form, it costs 1.43 eV less.", "At a charge of −2 the defect can capture a hole from the valence-band top, which frees 0.55 eV. Its luminescence isn't settled, since with the atoms held the charge of −1 didn't stay on the defect, so these numbers are only for information. The relaxation is −0.29 eV within the cell, and −0.31 eV with the correction for its size, which would put the emission's peak at 0.86 eV. This capture is at the level (−1/−2), 0.55 eV above the valence-band top and 0.51 eV below the conduction-band bottom. That isn't among the levels above, since the state at a charge of −1 misses being stable by 0.17 eV where it comes nearest. In that state, with one unpaired electron and 43% of the atoms' spin on one W, one Se and one As, it has 4 Se at 2.32 to 2.77 Å and 3 As at 2.52 to 2.60 Å, and 2 As atoms have moved 1.0 Å off their sites. The guest has a host atom's site at a charge of −2 but not at −1, so the zero-phonon line and any relaxation energy include that rearrangement, which a capture may not bring about.", "At a charge of 0 and −2 at least one starting structure didn't settle, or moved atoms too far out for this cell, and is left out. Where W has a partly filled d or f shell, its levels are less sure, since r²SCAN misplaces such a shell. That near the valence-band top, and at so high a charge, (+5/+4) may not lie in the gap at all, given the error of the correction for the cell's size. That near the conduction-band bottom, and at so high a charge, (−2/−3), (−3/−4) and (−4/−5) may not lie in the gap at all, given the error of the correction for the cell's size. At a charge of +5 the correction for the cell's size is 1.1 eV. It takes the charge as a point, and hasn't been tested here at so high a charge, so what rests on that state is less sure than usual. The study stops at a charge of −5, though the defect may have room for more electrons. So a level may be missing, and the formation energy too high where the Fermi level is high.", "The level (+5/+4) lies inside r²SCAN's own valence band, and would leave the gap if it moved with that edge to HSE06's. The level (−3/−4) lies inside r²SCAN's own conduction band, and would leave the gap if it moved with that edge to HSE06's. The level (−4/−5) lies inside r²SCAN's own conduction band, and would leave the gap if it moved with that edge to HSE06's. The charges −3 and −4 are stable by 0.05 eV at most, which is within this method's error, so they may not all be stable. Its structure at a charge of −3, −4 and −5 isn't described here, and may differ by bonds that are broken or made.", "The chemical potentials rest on energies at 0 K in r²SCAN+rVV10, by our DFT code, of the elements, the host and any competing phases, each relaxed within its symmetry and searched for lower magnetic states in small cells. Those phases were picked from lists of known and predicted crystals by earlier calculations and learned potentials' estimates, so one may have been missed. Unmeasured cells that seem to be only the host with a little of the guest weren't counted.", "By these energies, which may misrank them, this crystal lies at least 14 meV per atom above another form of its formula. Competing phases that are at least four fifths that formula were raised by as much for that part of their atoms, or that difference would count many times over.", "At a charge of −2, −3, −4 and −5 it has in effect taken one As's site in the first supercell, so the atom without a site is the host's."], "on HSE06": ["Our DFT code then relaxed the perfect cell and 18 of the defect's structures in HSE06, on the same lattice but without dispersion forces. The perfect cell's atoms moved by up to 0.03 Å, which gained 0.09 eV, and the defect's structures were given the same moves beforehand. The valence-band top and the gap of 1.02 eV are HSE06's by our DFT code for the crystal's own cell, whose atoms were relaxed likewise, but on a k-mesh and with its symmetry kept. That narrowed the gap by 0.04 eV.", "At each structure's end our DFT code searched for a lower electronic state, with the net spin free. The atoms were held in that search, so it can miss a state that is lower only once they have moved. For the states that count it found none more than 0.03 eV lower.", "At a charge of +3 the defect was also relaxed from the structure and spin that it has in DD-RSH-CAM, which gave no clearly lower state that it holds tightly. At a charge of +2 the defect was also relaxed from the structure and spin that it has in DD-RSH-CAM, which gave no clearly lower state that it holds tightly. At a charge of −2 the defect was also relaxed from the structure and spin that it has in DD-RSH-CAM, which gave no clearly lower state that it holds tightly. Last, this hybrid relaxed the defect straight from each supplied structure. At −2, −3, −4 and −5 that gave the state that counts, whose gain on relaxing is from there.", "With r²SCAN+rVV10, VASP also relaxed the states that are stable or nearly so in a larger supercell, of 100 atoms whose images lie 13.7 Å apart, and corrected them likewise. That changed their energies by +0.65 eV at +6, +0.61 eV at +5, +0.56 eV at +4, +0.32 eV at +3, +0.30 eV at +2, +0.31 eV at +1, +0.39 eV at 0, +0.08 eV at −1, +0.73 eV at −2, +0.81 eV at −3, +0.90 eV at −4 and +1.03 eV at −5. In that cell they and the perfect crystal were last relaxed with four k-points in place of one, which by itself changed their energies by up to 0.12 eV. HSE06 wasn't run in that cell, and its energies at those charges are given the same changes. A still larger cell might move a level by up to as much again, either way. Any other charge takes the change of the nearest one that was repeated.", "As the Fermi level rises through the gap, the defect's charge goes from +5 to +4, then +2, then 0, then −2, then −3, then −4. (+5/+4) lies 0.04 eV above the valence-band top and 0.98 eV below the conduction-band bottom. (+4/+2) lies 0.53 eV above the valence-band top and 0.50 eV below the conduction-band bottom. It takes more than one electron at once (negative U), and there the charge +3 lies 0.48 eV higher by a hydrogen-like estimate. (+2/0) lies 0.61 eV above the valence-band top and 0.41 eV below the conduction-band bottom. It takes more than one electron at once, but there the charge +1 lies 0.00 eV higher, so near that a negative U isn't shown. (0/−2) lies 0.77 eV above the valence-band top and 0.25 eV below the conduction-band bottom. It takes more than one electron at once (negative U), and there the charge −1 lies 0.38 eV higher. (−2/−3) lies 0.87 eV above the valence-band top and 0.15 eV below the conduction-band bottom. (−3/−4) lies 1.00 eV above the valence-band top and 0.02 eV below the conduction-band bottom.", "Counting from the valence-band top, the study from r²SCAN+rVV10's energies, in HSE06's gap of 1.06 eV on r²SCAN's structure, has (+5/+4) at 0.03 eV; (+4/+2) at 0.51 eV; (+2/0) at 0.58 eV; (0/−2) at 0.72 eV; (−2/−3) at 0.88 eV; (−3/−4) at 0.98 eV; (−4/−5) at 1.00 eV.", "At a charge of +4, it has 4 Se at 2.43 to 2.46 Å and 2 As at 2.63 Å, and one As atom has moved 1.2 Å away from it. At a charge of +5, with one unpaired electron and 59% of the atoms' spin on one W, it has 4 Se at 2.40 to 2.48 Å and 2 As at 2.66 Å, and one As atom has moved 1.2 Å away from it. At a charge of +2, it has 4 Se at 2.27 to 2.62 Å and 3 As at 2.52 to 2.60 Å, and one Se atom has moved 1.0 Å away from it. At a charge of 0, it has 4 Se at 2.34 to 2.68 Å and 3 As at 2.50 to 2.53 Å, and 2 Se atoms have moved 0.6 to 0.8 Å away from it. At a charge of −2, it has 5 Se at 2.40 to 2.74 Å and 2 As at 2.56 to 2.61 Å, and one As atom has moved 2.7 Å away from it.", "At a charge of +6 it can rearrange, but the best such structure that was found misses being stable by 0.06 eV where it comes nearest: it has 4 Se at 2.31 to 2.49 Å and 2 As at 2.66 to 2.68 Å, and one As atom has moved 1.2 Å away from it.", "The defect's own relaxation in HSE06 gained 0.06 eV at +6, 0.04 eV at +5, 0.04 eV at +4, 0.13 eV at +3, 0.09 eV at +2, 0.10 eV at +1, 0.09 eV at 0, 0.16 eV at −1, 0.11 eV at −2, 0.09 eV at −3, 0.17 eV at −4 and 0.14 eV at −5.", "The following capture's numbers are only for information, and aren't settled, since one of its two states isn't counted as stable. At a charge of 0 the defect can capture a hole from the valence-band top, which frees 0.61 eV. The atoms then move, by 4.1 amu^½ Å in mass-weighted distance, and give 0.20 eV to phonons, so the emission peaks at 0.41 eV. Of that relaxation, 0.07 eV is the correction for the cell's size, mostly for the ions' polarisation beyond it. The motion and its forces are only those within the cell. By the forces that set off that motion, the phonons' mean energy is 18 meV, and so the Huang–Rhys factor is 11. That makes the band 0.14 eV wide at half its height in the cold, and 0.24 eV at 300 K. The two states' parabolas cross 0.21 eV up, which is the classical barrier to capture without light. Any error in HSE06's gap passes into these energies. This capture is at the level (+1/0), 0.61 eV above the valence-band top and 0.41 eV below the conduction-band bottom. That isn't among the levels above, since the state at a charge of +1 misses being stable by 0.00 eV where it comes nearest. In that state, with one unpaired electron and 52% of the atoms' spin on one W, it has 4 Se at 2.35 to 2.66 Å and 3 As at 2.54 to 2.58 Å, and one Se atom has moved 0.8 Å away from it.", "At a charge of 0 and −2 at least one starting structure didn't settle, or moved atoms too far out for this cell, and is left out. Where W has a partly filled d or f shell, its levels are less sure, since its starting structures and spins come mostly from semilocal functionals, and a hybrid too can misplace such a shell. That near the valence-band top, and at so high a charge, (+5/+4) may not lie in the gap at all, given the error of the correction for the cell's size. That near the conduction-band bottom, and at so high a charge, (0/−2), (−2/−3) and (−3/−4) may not lie in the gap at all, given the error of the correction for the cell's size. At a charge of +5 the correction for the cell's size is 0.4 eV. It takes the charge as a point, and hasn't been tested here at so high a charge, so what rests on that state is less sure than usual.", "The charge −3 is stable by only 0.07 eV, which is within this method's error, so it may not be stable at all.", "The search was cut short on the side of more negative charges, so one that isn't counted may be stable near the conduction band.", "At a charge of −2, −3 and −4 it has in effect taken one As's site in the first supercell, so the atom without a site is the host's."], "on DD-RSH-CAM": ["Our DFT code then relaxed the perfect cell and 17 of the defect's structures in DD-RSH-CAM, on the same lattice but without dispersion forces. The perfect cell's atoms moved by up to 0.02 Å, which gained 0.05 eV, and the defect's structures were given the same moves beforehand. The valence-band top and the gap of 0.94 eV are DD-RSH-CAM's by our DFT code for the crystal's own cell, whose atoms were relaxed likewise, but on a k-mesh and with its symmetry kept. That narrowed the gap by 0.02 eV. DD-RSH-CAM's share of exact exchange falls from 100% at short range to 6% at long range, which is the inverse of the crystal's electronic permittivity, and is half way between at 0.4 Å.", "At each structure's end our DFT code searched for a lower electronic state, with the net spin free. The atoms were held in that search, so it can miss a state that is lower only once they have moved. For the states that count it found none more than 0.03 eV lower.", "At a charge of +2 the defect was also relaxed from the structure and spin that it has in HSE06, which gave no clearly lower state that it holds tightly. At a charge of −2 the defect was also relaxed from the structure and spin that it has in HSE06, which gave no clearly lower state that it holds tightly. Last, this hybrid relaxed the defect straight from each supplied structure. At −2, −3, −4 and −5 that gave the state that counts, whose gain on relaxing is from there.", "With r²SCAN+rVV10, VASP also relaxed the states that are stable or nearly so in a larger supercell, of 100 atoms whose images lie 13.7 Å apart, and corrected them likewise. That changed their energies by +0.65 eV at +6, +0.61 eV at +5, +0.56 eV at +4, +0.32 eV at +3, +0.30 eV at +2, +0.31 eV at +1, +0.39 eV at 0, +0.08 eV at −1, +0.73 eV at −2, +0.81 eV at −3, +0.90 eV at −4 and +1.03 eV at −5. In that cell they and the perfect crystal were last relaxed with four k-points in place of one, which by itself changed their energies by up to 0.12 eV. DD-RSH-CAM wasn't run in that cell, and its energies at those charges are given the same changes. A still larger cell might move a level by up to as much again, either way. Any other charge takes the change of the nearest one that was repeated.", "As the Fermi level rises through the gap, the defect's charge goes from +4 to +2, then +1, then 0, then −2, then −3. (+4/+2) lies 0.45 eV above the valence-band top and 0.48 eV below the conduction-band bottom. It takes more than one electron at once (negative U), and there the charge +3 lies 0.34 eV higher. (+2/+1) lies 0.56 eV above the valence-band top and 0.38 eV below the conduction-band bottom. (+1/0) lies 0.57 eV above the valence-band top and 0.36 eV below the conduction-band bottom. (0/−2) lies 0.75 eV above the valence-band top and 0.19 eV below the conduction-band bottom. It takes more than one electron at once (negative U), and there the charge −1 lies 0.23 eV higher. (−2/−3) lies 0.80 eV above the valence-band top and 0.14 eV below the conduction-band bottom.", "Counting from the valence-band top, the study from r²SCAN+rVV10's energies, in HSE06's gap of 1.1 eV, has (+5/+4) at 0.03 eV; (+4/+2) at 0.51 eV; (+2/0) at 0.58 eV; (0/−2) at 0.72 eV; (−2/−3) at 0.88 eV; (−3/−4) at 0.98 eV; (−4/−5) at 1.00 eV. That puts (+5/+4) 1.03 eV, (+4/+2) 0.56 eV, (+2/0) 0.48 eV, (0/−2) 0.34 eV, (−2/−3) 0.18 eV, (−3/−4) 0.08 eV and (−4/−5) 0.06 eV below HSE06's conduction-band bottom.", "At a charge of +4, it has 4 Se at 2.43 to 2.47 Å and 2 As at 2.63 Å, and one As atom has moved 1.2 Å away from it. At a charge of +1, with one unpaired electron and 52% of the atoms' spin on one W, it has 4 Se at 2.34 to 2.67 Å and 3 As at 2.52 to 2.58 Å, and one Se atom has moved 0.8 Å away from it. At a charge of 0, it has 4 Se at 2.34 to 2.69 Å and 3 As at 2.50 to 2.54 Å, and one Se atom has moved 0.8 Å away from it. At a charge of −2, it has 5 Se at 2.42 to 2.73 Å and 2 As at 2.56 to 2.60 Å, and one As atom has moved 2.7 Å away from it.", "At a charge of +6 it can rearrange, but the best such structure that was found misses being stable by 0.14 eV where it comes nearest: it has 4 Se at 2.32 to 2.49 Å and 2 As at 2.65 to 2.68 Å, and one As atom has moved 1.2 Å away from it.", "The defect's own relaxation in DD-RSH-CAM gained 0.03 eV at +6, 0.02 eV at +5, 0.03 eV at +4, 0.05 eV at +3, 0.03 eV at +2, 0.05 eV at +1, 0.05 eV at 0, 0.08 eV at −1, 0.03 eV at −2, 0.03 eV at −3, 0.05 eV at −4 and 0.05 eV at −5.", "The following capture's numbers are only for information, and aren't settled, since one of its two states isn't counted as stable. At a charge of −2 the defect can capture a hole from the valence-band top, which frees 0.51 eV. Its luminescence isn't settled, since with the atoms held the charge of −1 didn't stay on the defect, so these numbers are only for information. The relaxation is −0.23 eV within the cell, and −0.26 eV with the correction for its size, which would put the emission's peak at 0.77 eV. This capture is at the level (−1/−2), 0.51 eV above the valence-band top and 0.42 eV below the conduction-band bottom. That isn't among the levels above, since the state at a charge of −1 misses being stable by 0.23 eV where it comes nearest. In that state, with one unpaired electron, it has 4 Se at 2.32 to 2.74 Å and 3 As at 2.54 to 2.58 Å, and 3 As atoms have moved 0.9 to 1.0 Å off their sites. The guest has a host atom's site at a charge of −2 but not at −1, so the zero-phonon line and any relaxation energy include that rearrangement, which a capture may not bring about.", "At a charge of 0 and −2 at least one starting structure didn't settle, or moved atoms too far out for this cell, and is left out. Where W has a partly filled d or f shell, its levels are less sure, since its starting structures and spins come mostly from semilocal functionals, and a hybrid too can misplace such a shell. That near the conduction-band bottom, and at so high a charge, (0/−2) and (−2/−3) may not lie in the gap at all, given the error of the correction for the cell's size.", "The charge +1 is stable by only 0.01 eV, which is within this method's error, so it may not be stable at all.", "The search was cut short on the side of more negative charges, so one that isn't counted may be stable near the conduction band.", "At a charge of −2 and −3 it has in effect taken one As's site in the first supercell, so the atom without a site is the host's."]}, "run_times": ["HSE06 single point, with a search for lower states, in our DFT code, 2 runs (50 to 51 atoms): 201 to 458 s each on 8 vCPUs (Intel Xeon).", "HSE06 relaxation, with a search for lower states, in our DFT code, 16 runs (50 to 51 atoms): 228 to 1,706 s each on 8 vCPUs (AMD EPYC, Intel Xeon).", "HSE06 band edges of the host in our DFT code, 2 runs (10 atoms): 59 to 85 s each on 16 vCPUs (Intel Xeon).", "HSE06 relaxation of the host's own cell in our DFT code (10 atoms): 69 s on 8 vCPUs (AMD EPYC).", "DD-RSH-CAM single point, with a search for lower states, in our DFT code (50 atoms): 426 s on 8 vCPUs (Intel Xeon).", "DD-RSH-CAM relaxation, with a search for lower states, in our DFT code, 14 runs (50 to 51 atoms): 336 to 1,972 s each on 8 vCPUs (AMD EPYC, Intel Xeon).", "DD-RSH-CAM band edges of the host in our DFT code, 2 runs (10 atoms): 74 to 125 s each on 16 vCPUs (Intel Xeon).", "DD-RSH-CAM relaxation of the host's own cell in our DFT code (10 atoms): 66 s on 8 vCPUs (AMD EPYC).", "HSE06 relaxation, with a search for lower states, in our DFT code, 5 runs (50 to 51 atoms): 17 to 26 s each on one H100.", "DD-RSH-CAM relaxation, with a search for lower states, in our DFT code, 4 runs (51 atoms): 24 to 31 s each on one H100.", "DD-RSH-CAM single point, with a search for lower states, in our DFT code (51 atoms): 21 s on one H100.", "HSE06 single point of a reference in our DFT code (1 atoms): 14 s on 8 vCPUs (AMD EPYC).", "r²SCAN+rVV10 single point, with a search for lower states, in our DFT code, 9 runs (50 to 51 atoms): 43 to 202 s each on 8 vCPUs (AMD EPYC, AMD EPYC 9755, Intel Xeon).", "r²SCAN+rVV10 single point of a reference in our DFT code (1 atoms): 3 s on 8 vCPUs (AMD EPYC).", "G₀W₀ of the host in our DFT code (10 atoms): 166 s on 16 vCPUs (Intel Xeon).", "G₀W₀ of a doped supercell in our DFT code, 5 runs (51 atoms): 55 to 73 s each on 16 vCPUs (AMD EPYC)."]}